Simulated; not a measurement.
{"formula": "Sr2Zn4GaSi3", "space_group": "P-4m2", "property": "Bader charges", "method": {"name": "r²SCAN, with Bader's analysis of the density", "program": "our DFT code", "known_error": "In our tests on over 100 crystals, our DFT code's and VASP's mean charges of an element differed by 0.01 e in the median, and by about 0.3 e at most, in perchlorates, where our DFT code's match a calculation with all the electrons."}, "notes": ["Sites are numbered by element in the order of the structure's list, and are given only where an element's atoms differ by 0.05 e or more.", "A Bader charge is not an oxidation state: in a salt it's usually smaller, and in an alloy it also counts how the atoms share the space.", "Our own script averages the atoms' charges, and gives any maximum of the density on a bond between two like atoms of a non-metal or metalloid to those atoms.", "Electrons between the atoms, as in an electride, count as an atom's unless the density has a maximum there."], "values": {"mean_charges_e": {"Sr": 1.37, "Zn": -0.05, "Ga": -0.21, "Si": -0.78}, "charges_of_unlike_sites_e": {"Zn1": 0.09, "Zn2": 0.09, "Zn3": -0.18, "Si1": -0.57, "Si2": -0.88}, "mean_basin_volumes_Å3": {"Sr": 18.2, "Zn": 16.6, "Ga": 19.9, "Si": 23.1}}, "structure": {"cell": {"a": 4.251, "c": 10.634}, "sites": [["Sr", "2g", 0, 0.5, 0.246], ["Zn", "1a", 0, 0, 0], ["Zn", "1b", 0.5, 0.5, 0], ["Zn", "2g", 0, 0.5, 0.6366], ["Ga", "1c", 0.5, 0.5, 0.5], ["Si", "1d", 0, 0, 0.5], ["Si", "2g", 0, 0.5, 0.8677]], "relaxed_in": "r²SCAN", "starting_structure": "a calculated one from the Alexandria database"}, "ground_state": {"method": "r²SCAN", "program": "our DFT code", "energy_above_hull_meV_per_atom": 19, "magnetic_order": "none"}, "run_times": {"this_property": ["Our DFT code, r²SCAN single point with Bader charges (10 atoms, 432 k-points): 32 s on 4 vCPUs (AMD EPYC)."]}}